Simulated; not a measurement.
{"formula": "Li3AlF6", "space_group": "Pna2_1", "property": "lattice thermal conductivity", "of": {"temperature_K": 300}, "method": {"name": "the phonons' Boltzmann equation with three-phonon, four-phonon and isotope scattering, and wave-like tunnelling between branches, on forces from r²SCAN", "program": "The DFT code, phono3py 4.13 and FourPhonon 1.3, with our own scripts for the force constants", "known_error": "In our test of r²SCAN near 300 K on 7 crystals with such strongly damped phonons, it was typically a factor of 1.4 from the measured value, and mostly too low."}, "notes": ["The crystal is taken as perfectly ordered, and any mixing of its elements on one kind of site, as in a solid solution, would usually lower the conductivity, and greatly if their masses differ widely.", "The conductivity is a mean over directions, for the perfect lattice as it is at 0 K, whether or not that survives to this temperature.", "The force constants were fitted to the forces in 70 randomly displaced supercells, with Born charges found by perturbation theory with r²SCAN.", "The strongest bonds set the cubic forces' share, which says little of a loosely held atom.", "The carriers' medians are weighted by the heat that each mode carries, and that of the free path needn't be the product of the other two. These medians follow whichever modes still carry the heat, so more scattering can raise them.", "Branches are counted from the lowest at each wavevector.", "The phonons' mesh has 105 wavevectors, and a listed mode's share of the heat is that of all its equivalent wavevectors together. The modes nearest Γ also stand for the longer waves that the mesh misses, so their shares, and those of the lowest frequencies, depend on the mesh.", "Tunnelling between branches is in the conductivity, and is left out of the shares of the heat and of the medians.", "An element's sites are numbered in the order in which the structure lists them.", "Wavevectors q are in the reciprocal axes of the conventional cell.", "The remaining notes are on the crystal's structure and ground state.", "The gap of a halide in r²SCAN is typically 25 to 35% too narrow, by our tests."], "caution": "Some of these results are doubtful; see the notes after them.", "structure": {"cell": {"a": 9.433, "b": 8.188, "c": 4.853}, "sites": [["Li", "4a", 0.1041, 0.0474, 0], ["Li", "4a", 0.1253, 0.6452, 0.4892], ["Li", "4a", 0.1464, 0.4517, 0.994], ["Al", "4a", 0.1285, 0.2597, 0.496], ["F", "4a", 0.0127, 0.4101, 0.6645], ["F", "4a", 0.0241, 0.257, 0.1847], ["F", "4a", 0.0279, 0.0971, 0.6445], ["F", "4a", 0.2255, 0.4334, 0.356], ["F", "4a", 0.237, 0.2659, 0.8009], ["F", "4a", 0.2458, 0.1173, 0.3221]], "relaxed_in": "r²SCAN", "starting_structure": "a calculated one from the Materials Project"}, "values": {"conductivity_W_per_m_K": 2.5, "conductivity_by_axis_W_per_m_K": {"a": 2.0, "b": 2.6, "c": 3.0}, "isotopically_pure_conductivity_W_per_m_K": 2.5, "conductivity_in_100_nm_grains_W_per_m_K": 2.3, "conductivity_by_axis_within_one_100_nm_grain_W_per_m_K": {"a": 1.9, "b": 2.3, "c": 2.7}, "frequency_below_which_heat_is_carried_in_100_nm_grains_cm-1": {"50%": 72, "90%": 224}, "percent_of_heat_by_the_lowest_three_branches_in_100_nm_grains": 65, "lattice_thermal_diffusivity_mm2_per_s": 0.73, "isochoric_heat_capacity_MJ_per_m3_K": 3.45, "heat_carriers": {"median_free_path_nm": 11, "median_speed_km_per_s": 3.2, "median_lifetime_ps": 3.3, "percent_of_heat_capacity_that_carries_half_the_heat": 0.65}, "frequency_below_which_heat_is_carried_cm-1": {"50%": 67, "90%": 184}, "percent_of_heat_by_frequency_cm-1": {"0 to 50": 24, "50 to 100": 51, "100 to 150": 12, "150 to 200": 4, "200 to 250": 1, "250 to 300": 1, "300 to 350": 1, "350 to 400": 1, "over 400": 5}, "percent_of_heat_by_branch": {"1": 22, "2": 31, "3": 17, "4": 3, "5": 5, "6": 2, "7 to 120": 20}, "modes_that_carry_the_most_heat": [{"branch": 3, "at": "q = (0, 1/5, 0)", "equivalent_wavevectors": 2, "frequency_cm-1": 53, "speed_km_per_s": 6.3, "lifetime_ps": 6.9, "percent_of_heat": 5.1}, {"branch": 2, "at": "q = (0, 1/5, 0)", "equivalent_wavevectors": 2, "frequency_cm-1": 32, "speed_km_per_s": 3.9, "lifetime_ps": 15, "percent_of_heat": 4.4}, {"branch": 2, "at": "q = (1/3, 0, 1/7)", "equivalent_wavevectors": 4, "frequency_cm-1": 58, "speed_km_per_s": 3.5, "lifetime_ps": 7.4, "percent_of_heat": 4.3}, {"branch": 3, "at": "q = (0, 0, 1/7)", "equivalent_wavevectors": 2, "frequency_cm-1": 69, "speed_km_per_s": 6.6, "lifetime_ps": 3.7, "percent_of_heat": 4.0}, {"branch": 2, "at": "q = (0, 0, 1/7)", "equivalent_wavevectors": 2, "frequency_cm-1": 38, "speed_km_per_s": 3.8, "lifetime_ps": 9.7, "percent_of_heat": 3.5}, {"branch": 2, "at": "q = (1/3, 1/5, 1/7)", "equivalent_wavevectors": 8, "frequency_cm-1": 65, "speed_km_per_s": 3.4, "lifetime_ps": 3.5, "percent_of_heat": 3.3}, {"branch": 1, "at": "q = (1/3, 1/5, 0)", "equivalent_wavevectors": 4, "frequency_cm-1": 48, "speed_km_per_s": 3.2, "lifetime_ps": 6.7, "percent_of_heat": 3.3}, {"branch": 1, "at": "q = (1/3, 1/5, 1/7)", "equivalent_wavevectors": 8, "frequency_cm-1": 59, "speed_km_per_s": 3.2, "lifetime_ps": 3.8, "percent_of_heat": 3.1}], "heat_capacity_weighted_anharmonic_linewidth_percent_of_frequency": 5.3, "cubic_forces_at_classical_thermal_displacements_percent_of_harmonic": 18, "four_phonon_percent_of_heat_carrying_phonons_scattering": 13, "tunnelling_percent_of_conductivity": 38}, "ground_state": {"method": "r²SCAN", "program": "dft", "energy_above_hull_meV_per_atom": 0, "magnetic_order": "none"}, "notes_on_the_results": {"notes": ["The conductivity would be 10% higher without four-phonon scattering, and unchanged in the relaxation-time approximation.", "Our own correction for the longest sound waves, which phono3py's mesh samples poorly, gives 12% of the conductivity.", "The grains' walls are taken to scatter every phonon. The conductivity in grains includes 0.97 W/(m K) of tunnelling, which was calculated again with the walls' scattering added to the modes' widths. The values by axis within one grain include tunnelling.", "Tunnelling isn't calculated again for the mean values without four-phonon scattering and with one isotope of each element, but is held at 0.97 W/(m K).", "By the fitted force constants, the lowest optical mode at Γ is 85 cm⁻¹, with 82% of its kinetic energy on F (30% on F5 and 23% on F6) and 11% on Al; and the lowest mode of the waves that double the cell, at q = (1/2, 0, 0), is 55 cm⁻¹, moving the atoms mostly along c, with 72% of its kinetic energy on F (13% on F3 and 12% on F5), 16% on Al and 12% on Li. A mode can be low because its atoms are heavy, so these shares needn't show which atom is held most loosely.", "At 300 K its phonons are strongly damped. Heat then also shifts their frequencies, which is left out, and can change the value by a third or more.", "A separate calculation of its harmonic spectrum, by frozen waves, found no imaginary mode at its own wavevectors."]}, "run_times": {"this_property": ["Drawing of randomly displaced supercells: 5 s on 4 vCPUs (AMD EPYC).", "r²SCAN single point, 74 runs: from 5 s (200 atoms, 1 k-point) to 44 s (200 atoms, 4 k-points) on 16 vCPUs, summing to 23 min.", "r²SCAN DFPT permittivity and Born charges with their ground state (40 atoms, 45 k-points, further k-points of its own for the field's response): 13 s on 16 vCPUs (AMD EPYC).", "phono3py and FourPhonon, phonon Boltzmann transport with three-phonon scattering and randomly sampled four-phonon processes, after a fit of force constants to given forces (40 atoms, 105 three-phonon q-points): 16 min on 16 vCPUs (AMD EPYC).", "Together these used 10 vCPU-hours."]}}